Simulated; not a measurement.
{"material": "Pnnm NiSb₂(010) on I4/mmm NbPd₃(001)", "family": "joints between two conductors", "design": {"substrate": "NbPd3", "film": "NiSb2", "fit": 1}, "method": "One abrupt interface between two stoichiometric slabs in vacuum, at 0 K, with the film strained to the substrate. Indices are on the axes of each space group's standard setting. Each crystal was relaxed beforehand in r²SCAN+rVV10 in VASP. The learned potential PET-MAD ranked its faces and endings, and with D3 chose the arrangement, and but for magnetic metals and some other magnets set the film's thinning and inner displacements and each slab's far face, which DFT holds as they are. r²SCAN+rVV10 in our DFT code (PAW, 480 eV, dipole correction) relaxed up to 6 Å on each side of the interface, and the same atoms of each slab alone, for up to three pairs of endings. The values are those of the pair with the highest work of separation less the cost of its two cuts, which is the potential's less what the bare slabs gain in DFT.", "check_against_measurements": {"summary": "The works were compared with published values for 30 pairs. The 6 pairs of solid elements, whose values rest on estimated surface energies, were 0.27 J/m² off (root mean square), but the 24 of a metal on a carbide, nitride or boride, mostly measured as liquid drops and then raised by 28% (the median by which the solid metals' calculated surface energies exceed their liquids' measured surface tensions), were 1.3 J/m² too high on average, and their differences hardly beat predicting none (1.15 against 1.26 J/m²). The work functions of 41 faces, nearly all of elements, were 0.31 eV off, and 0.11 eV too low on average. Works between other compounds, and the distance, are unchecked. About a fifth of the library was added after this comparison: most of its magnets, ordered alloys and semimetals, every crystal of over 24 atoms, and those with Pr, Nd or a noble gas.", "properties": {"work of separation": {"bar": "missed, with an error in a change of 1.18 J/m², against a bar of 0.45 and 1.44 for predicting no change", "least_change_taken_as_resolved": "1.45 J/m²"}, "contact potential": {"bar": "missed, with an error in a change of 0.41 eV, against a bar of 0.30 and 0.82 for predicting no change", "least_change_taken_as_resolved": "0.45 eV"}}}, "warnings": ["Nothing tests how far the two crystals would react in time, or whether this interface could be grown. Other faces, endings or oxygen contents can give very different values."], "substrate": {"formula": "NbPd3", "space_group": "I4/mmm", "lattice_lengths_A": [3.896, 3.896, 7.995], "face": "(001)", "cells_in_the_ending": 1, "outer_planes_before_relaxing": "NbPd, Pd₂ at 2.0 Å", "on_the_relaxed_bare_face": "each element's outermost atom lies at a depth of 0.0 Å for Pd and 0.0 Å for Nb", "bare_work_function_eV": 4.72}, "film": {"formula": "NiSb2", "space_group": "Pnnm", "lattice_lengths_A": [5.172, 6.294, 3.848], "face": "(010)", "cells_in_the_ending": 1, "outer_planes_before_relaxing": "Sb, Ni at 0.9 Å, Sb at 1.8 Å", "on_the_relaxed_bare_face": "each element's outermost atom lies at a depth of 0.0 Å for Sb and 1.0 Å for Ni", "note": "The lattice lengths are the unstrained crystal's, and the bare levels the strained film's.", "bare_work_function_eV": 4.66}, "fit": "3 cells of NiSb₂(010) on 4 of NbPd₃(001), with [001] along [100], in 60.7 Å² and 84 atoms; the film is strained by +1.3% and +0.4% in the plane and −0.3% along its normal", "values": {"work_of_separation_J_per_m2": 2.6, "shortest_distance_across_A": 2.47, "contact_potential_eV": -0.07}, "standard_errors": {}, "definitions": {"work_of_separation_J_per_m2": "The energy to part the interface into two relaxed slabs, with the film still strained.", "shortest_distance_across_A": "The shortest distance between an atom of the substrate and one of the film.", "contact_potential_eV": "The film's work function less the substrate's, on the bare faces that join."}, "search": ["the learned potential PET-MAD, with D3's dispersion, relaxed 32 placings of 2 pairs of endings, and has a work of separation of 2.68 J/m² for this one", "NbPd₃ ends, before relaxing and in one cell of its face, in NbPd, Pd₂ at 2.0 Å", "NiSb₂ ends, before relaxing and in one cell of its face, in Sb, Ni at 0.9 Å, Sb at 1.8 Å"], "other_endings": ["in the same DFT with NbPd₃ ending in Pd₂, NbPd at 2.0 Å, which ranks 0.41 J/m² behind: contact potential +0.28 eV and work of separation 2.20 J/m², with a bare work function of 4.38 eV for NbPd₃ and Sb–Pd nearest across (its joined cell's furthest atom, of Sb, moved 0.41 Å)"], "bonding": "shortest distance across 2.47 Å (Sb–Pd, the film's atom first); contacts within 1.17 times their covalent radii and 0.7 Å of both atoms' shortest: Sb–Pd 8.2 per nm² at 2.47–2.96 Å, Sb–Nb 6.6 per nm² at 2.81–2.85 Å, Ni–Pd 3.3 per nm² at 2.81–2.82 Å, Ni–Nb 6.6 per nm² at 2.85–3.20 Å", "structure": {"cell_A": [[3.896, 0.0, 0.0], [0.0, 15.585, 0.0], [0.0, 0.0, 36.0]], "symbols": "Pd Pd Nb Pd Pd Pd Nb Pd Pd Pd Nb Pd Pd Pd Nb Pd Pd Pd Nb Pd Pd Pd Nb Pd Pd Pd Nb Pd Pd Pd Nb Pd Pd Pd Nb Pd Pd Pd Nb Pd Pd Pd Nb Pd Pd Pd Nb Pd Sb Ni Sb Sb Ni Sb Sb Ni Sb Sb Ni Sb Sb Ni Sb Sb Ni Sb Sb Ni Sb Sb Ni Sb Sb Ni Sb Sb Ni Sb Sb Ni Sb Sb Ni Sb", "substrate_atoms": 48, "positions_from_the_learned_potential_A": [[1.95, 0.0, 6.54], [0.0, 1.95, 6.54], [0.0, 0.0, 8.38], [1.95, 1.95, 8.4], [0.0, 1.95, 10.41], [1.95, 0.0, 10.41], [1.95, 1.96, 12.42], [0.0, 0.02, 12.42], [1.95, 0.02, 14.41], [0.0, 1.96, 14.5], [3.89, 15.54, 16.32], [1.94, 1.97, 16.69], [1.95, 3.9, 6.54], [0.0, 5.85, 6.54], [0.0, 3.9, 8.38], [1.95, 5.85, 8.4], [0.0, 5.84, 10.41], [1.95, 3.9, 10.41], [1.95, 5.82, 12.39], [0.0, 3.89, 12.42], [1.95, 3.91, 14.42], [0.0, 5.85, 14.45], [0.0, 3.97, 16.33], [1.95, 6.12, 16.61], [1.95, 7.8, 6.54], [0.0, 9.74, 6.54], [0.0, 7.8, 8.38], [1.95, 9.74, 8.4], [0.0, 9.74, 10.41], [1.95, 7.79, 10.41], [1.95, 9.74, 12.37], [3.9, 7.77, 12.38], [1.95, 7.74, 14.35], [0.0, 9.74, 14.3], [0.0, 7.84, 16.37], [1.95, 9.69, 16.16], [1.95, 11.69, 6.54], [0.0, 13.64, 6.54], [0.0, 11.69, 8.38], [1.95, 13.64, 8.4], [0.0, 13.64, 10.41], [1.95, 11.69, 10.41], [1.95, 13.65, 12.39], [0.0, 11.71, 12.38], [1.95, 11.69, 14.35], [0.0, 13.63, 14.4], [0.0, 11.6, 16.52], [1.95, 13.49, 16.36], [3.89, 2.42, 29.46], [1.95, 3.6, 28.39], [0.0, 5.16, 27.87], [1.95, 2.37, 26.28], [0.0, 6.14, 25.44], [1.95, 4.7, 24.59], [3.9, 2.16, 23.24], [1.95, 3.58, 22.34], [3.89, 4.99, 21.33], [1.95, 2.17, 20.3], [0.01, 6.11, 18.6], [1.95, 4.17, 18.35], [3.89, 12.81, 29.46], [1.95, 13.99, 28.39], [0.0, 15.55, 27.87], [1.95, 12.76, 26.28], [0.0, 0.94, 25.44], [1.95, 15.09, 24.59], [0.0, 12.47, 23.2], [1.95, 13.93, 22.37], [3.9, 15.39, 21.54], [1.95, 12.89, 20.07], [0.0, 0.93, 19.21], [1.95, 15.18, 18.36], [3.89, 7.61, 29.46], [1.95, 8.79, 28.39], [0.0, 10.36, 27.87], [1.95, 7.57, 26.28], [0.0, 11.33, 25.44], [1.95, 9.89, 24.59], [0.0, 7.24, 23.12], [1.95, 8.69, 22.28], [0.0, 10.15, 21.51], [1.95, 7.43, 19.71], [0.0, 11.46, 19.32], [1.95, 10.12, 18.61]], "relaxed_positions_A": [[1.95, 0.0, 6.54], [0.0, 1.95, 6.54], [0.0, 0.0, 8.38], [1.95, 1.95, 8.4], [0.0, 1.95, 10.41], [1.95, 0.0, 10.41], [1.95, 1.95, 12.39], [0.0, 0.01, 12.4], [1.95, 0.01, 14.39], [0.0, 1.95, 14.44], [3.9, 15.56, 16.3], [1.95, 1.96, 16.52], [1.95, 3.9, 6.54], [0.0, 5.85, 6.54], [0.0, 3.9, 8.38], [1.95, 5.85, 8.4], [0.0, 5.84, 10.41], [1.95, 3.9, 10.41], [1.95, 5.83, 12.38], [0.0, 3.9, 12.41], [1.95, 3.92, 14.39], [0.0, 5.87, 14.45], [0.0, 3.96, 16.28], [1.95, 6.11, 16.62], [1.95, 7.8, 6.54], [0.0, 9.74, 6.54], [0.0, 7.8, 8.38], [1.95, 9.74, 8.4], [0.0, 9.74, 10.41], [1.95, 7.79, 10.41], [1.95, 9.74, 12.37], [3.9, 7.78, 12.38], [1.95, 7.75, 14.36], [0.0, 9.74, 14.33], [0.0, 7.84, 16.4], [1.95, 9.68, 16.2], [1.95, 11.69, 6.54], [0.0, 13.64, 6.54], [0.0, 11.69, 8.38], [1.95, 13.64, 8.4], [0.0, 13.64, 10.41], [1.95, 11.69, 10.41], [1.95, 13.64, 12.39], [0.0, 11.7, 12.38], [1.95, 11.7, 14.37], [0.0, 13.62, 14.4], [0.0, 11.63, 16.52], [1.95, 13.51, 16.37], [3.89, 2.45, 29.53], [1.95, 3.63, 28.46], [0.0, 5.19, 27.93], [1.95, 2.4, 26.34], [0.0, 6.17, 25.51], [1.95, 4.73, 24.65], [3.9, 2.14, 23.29], [1.95, 3.57, 22.42], [3.9, 4.98, 21.38], [1.95, 2.18, 20.36], [0.0, 6.07, 18.65], [1.95, 4.08, 18.31], [3.89, 12.84, 29.53], [1.95, 14.02, 28.46], [0.0, 15.58, 27.93], [1.95, 12.79, 26.34], [0.0, 0.98, 25.51], [1.95, 15.12, 24.65], [0.0, 12.44, 23.25], [1.95, 13.91, 22.46], [3.9, 15.33, 21.66], [1.95, 12.92, 20.13], [0.0, 0.86, 19.38], [1.95, 15.23, 18.35], [3.89, 7.65, 29.53], [1.95, 8.83, 28.46], [0.0, 10.39, 27.93], [1.95, 7.6, 26.34], [0.0, 11.37, 25.51], [1.95, 9.92, 24.65], [0.0, 7.24, 23.16], [1.95, 8.7, 22.37], [0.0, 10.13, 21.55], [1.95, 7.47, 19.66], [0.0, 11.49, 19.36], [1.95, 10.19, 18.62]], "largest_force_eV_per_A": 0.02}, "run_times": ["structure search with the learned potential PET-MAD and D3 (84 atoms): 125 s on 16 vCPUs (Intel Xeon).", "r²SCAN+rVV10 relaxation of a slab in our DFT code, 5 runs (36 to 84 atoms): 54 to 353 s each on 16 vCPUs (Intel Xeon).", "r²SCAN+rVV10 single point of a slab in our DFT code, 5 runs (36 to 84 atoms): 52 to 253 s each on 16 vCPUs (Intel Xeon)."]}